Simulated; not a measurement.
{"formula": "Ba4La3F17", "space_group": "P1", "property": "point defect", "of": {"defect": "Y on Ba's site", "site": ["Ba", "1a", 0.4296, 0.8388, 0.6953]}, "method": {"name": "r²SCAN supercell at one k-point, searched from several starting structures in PBEsol, relaxed in VASP, given its energies by single points in our DFT code, corrected for its size, and set against HSE06's band edges", "program": "VASP 6.6.1 for the supercells' structures, with our DFT code for their energies, our DFT code for the band edges and the permittivity, and pydefect 0.10.1 for the correction", "known_error": "Twenty donors' levels were 0.15 eV from measured ones on average, but the seven deeper than 0.1 eV were 0.4 off and the worst 1.4; formation energies were 0.5 eV off for Schottky and Frenkel pairs, nearly all in halides, and a like calculation of neutral oxygen vacancies was 0.8 eV off. All those tests but the oxygen vacancies' had VASP's energies for the supercells, and not our DFT code's. The cells weren't relaxed again in our DFT code, which would usually change the energies only slightly. A capture's relaxation and emission peak are more sensitive to that."}, "notes": ["The remaining notes are on the crystal's structure and ground state.", "The gap of a halide in r²SCAN is typically 25 to 35% too narrow, by our tests."], "caution": "Some of these results are doubtful; see the notes after them.", "structure": {"cell": {"a": 9.575, "b": 9.58, "c": 9.618, "alpha": 73.19, "beta": 72.69, "gamma": 72.92}, "sites": [["Ba", "1a", 0, 0, 0], ["Ba", "1a", 0.0385, 0.6337, 0.7905], ["Ba", "1a", 0.4296, 0.8388, 0.6953], ["Ba", "1a", 0.4717, 0.473, 0.4725], ["Ba", "1a", 0.6248, 0.7884, 0.0478], ["Ba", "1a", 0.6755, 0.4254, 0.8497], ["Ba", "1a", 0.7802, 0.0441, 0.6344], ["Ba", "1a", 0.8422, 0.6804, 0.425], ["La", "1a", 0.1157, 0.2763, 0.5822], ["La", "1a", 0.1969, 0.8938, 0.3498], ["La", "1a", 0.2624, 0.5638, 0.1227], ["La", "1a", 0.3387, 0.2129, 0.9074], ["La", "1a", 0.5791, 0.1249, 0.2713], ["La", "1a", 0.9097, 0.3534, 0.1942], ["F", "1a", 0.0092, 0.5758, 0.116], ["F", "1a", 0.0648, 0.2899, 0.9604], ["F", "1a", 0.0849, 0.7787, 0.2252], ["F", "1a", 0.1178, 0.0472, 0.5296], ["F", "1a", 0.1815, 0.4914, 0.3946], ["F", "1a", 0.1888, 0.762, 0.9057], ["F", "1a", 0.2053, 0.3045, 0.1642], ["F", "1a", 0.2261, 0.0891, 0.7778], ["F", "1a", 0.2441, 0.3903, 0.6911], ["F", "1a", 0.2735, 0.992, 0.0828], ["F", "1a", 0.2805, 0.7198, 0.5664], ["F", "1a", 0.3502, 0.4618, 0.9009], ["F", "1a", 0.3792, 0.6889, 0.2481], ["F", "1a", 0.3842, 0.199, 0.4781], ["F", "1a", 0.4348, 0.9413, 0.3254], ["F", "1a", 0.4749, 0.6575, 0.9536], ["F", "1a", 0.4844, 0.3915, 0.19], ["F", "1a", 0.518, -0.0018, 0.8255], ["F", "1a", 0.541, 0.149, 0.03], ["F", "1a", 0.5613, 0.2816, 0.7122], ["F", "1a", 0.5984, 0.5975, 0.5995], ["F", "1a", 0.6526, 0.9442, 0.4826], ["F", "1a", 0.6977, 0.2483, 0.3842], ["F", "1a", 0.7101, 0.566, 0.2821], ["F", "1a", 0.7242, 0.748, 0.7438], ["F", "1a", 0.7579, 0.9072, 0.1907], ["F", "1a", 0.7814, 0.2275, 0.0888], ["F", "1a", 0.8076, 0.5287, 0.9924], ["F", "1a", 0.8703, 0.8792, 0.8751], ["F", "1a", 0.8996, 0.1917, 0.7596], ["F", "1a", 0.9351, 0.4864, 0.6631], ["F", "1a", 0.9318, 0.3595, 0.4335], ["F", "1a", 0.9867, 0.0822, 0.2741], ["F", "1a", 0.9857, 0.8138, 0.5294]], "relaxed_in": "r²SCAN", "starting_structure": "a guess, made by putting other elements into another crystal's structure, and relaxing or resizing it with learned potentials"}, "values": {"host_band_gap_eV": 8.28, "stable_charges": [1, 0, -1], "transition_levels": [{"charges": "+1/0", "above_valence_band_eV": 7.07, "below_conduction_band_eV": 1.21}, {"charges": "0/-1", "above_valence_band_eV": 7.24, "below_conduction_band_eV": 1.04}], "formation_energy_with_fermi_level_at_valence_band_top_eV": {"+1": -5.81, "0": 1.26, "-1": 8.49}, "formation_energy_with_fermi_level_in_mid_gap_eV": -1.67, "growth_for_these_energies": {"favours_the_defect": "most", "chemical_potentials_from_elements_at_0_K_eV": {"Y": -0.12, "Ba": -0.62}, "in_equilibrium_with": ["elemental La", "solid LaF₃ from the Materials Project", "solid Ba₄Y₃F₁₇ from the Materials Project"]}, "unpaired_electrons": {"+1": 0, "0": 1, "-1": null}, "capture_of_a_carrier": {"charge_before": 0, "captures": "hole", "zero_phonon_line_eV": 7.06, "relaxation_energy_eV": 1.65, "mean_phonon_energy_meV": 30, "huang_rhys_factor": 55.3, "classical_barrier_to_nonradiative_capture_eV": 4.46, "emission_peak_if_radiative_eV": 5.42, "emission_width_at_300_K_eV": 0.72}}, "ground_state": {"method": "r²SCAN", "program": "our DFT code", "energy_above_hull_meV_per_atom": 0, "magnetic_order": "none"}, "notes_on_the_results": {"notes": ["Charges from +1 to −1 were calculated, in a supercell of 48 atoms whose images lie 9.6 Å apart. There, at one mean-value k-point, away from Γ, VASP relaxed 14 defect structures with PBEsol, and then, with r²SCAN, the best at each charge that the defect held. A relaxation stops, often at its first step in the second functional, once it is predicted to gain under 4 meV more in the first or 8 meV in the second, and that gain is counted. One that runs out of steps may have up to 50 meV left. The size correction (after Kumagai and Oba) uses a static permittivity of 13.8 to 17.8 by axis. Of three sites it is on the one that is lowest at a charge of +1, by 0.03 and 0.14 eV in PBEsol. Its other charges were started only there, and on another site its levels may differ. Of the eight sites that Ba has, only three were calculated.", "Aligned by the mean electrostatic potential, HSE06's valence-band top lies 1.00 eV below r²SCAN's, and its conduction-band bottom 0.62 eV above r²SCAN's, whose gap is 6.66 eV with the supercell's settings. Unless it is said below, a deep level stays put while those edges move, so its depth changes by that edge's shift.", "The formation energies and levels are from single points in our DFT code with r²SCAN, at the same k-point, on the structures that VASP relaxed: the perfect cell's and the defect's at charges of +1, 0 and −1. The elements' energies are our DFT code's too, as the chemical potentials are. The structures, the spins, the orbitals that decide which states count and the relaxation that follows a capture are VASP's. So are r²SCAN's own gap and band edges above, and the energy by which the perfect crystal traps a carrier, which therefore compares only roughly with the energies here.", "At a charge of +1, it has 8 F at 2.27 to 2.55 Å, where Ba had 8 F at 2.64 to 2.84 Å, and lies 0.3 Å off the site, and 2 F atoms have moved 0.7 Å towards the defect's site. At a charge of 0, with one unpaired electron and 83% of the atoms' spin on three La, it has 8 F at 2.25 to 2.53 Å, where Ba had 8 F at 2.64 to 2.84 Å, and lies 0.3 Å off the site, and 2 F atoms have moved 0.7 Å towards the defect's site. At a charge of −1, it has 8 F at 2.25 to 2.46 Å, where Ba had 8 F at 2.64 to 2.84 Å, and lies 0.3 Å off the site.", "At a charge of 0 the defect can capture a hole from the valence-band top, which frees 7.06 eV. The atoms then move, by 5.2 amu^½ Å in mass-weighted distance, and give 1.65 eV to phonons, so the emission peaks at 5.42 eV. Of that relaxation, 0.59 eV is the correction for the cell's size, mostly for the ions' polarisation beyond it. The motion and its forces are only those within the cell. By the forces that set off that motion, the phonons' mean energy is 30 meV, and so the Huang–Rhys factor is 55. That makes the band 0.52 eV wide at half its height in the cold, and 0.72 eV at 300 K. The two states' parabolas cross 4.5 eV up, which is the classical barrier to capture without light. Any error in HSE06's gap passes into these energies. Stiff modes rule the phonons' mean energy, so the Huang–Rhys factor is a lower bound. The hole is taken from its band's edge, though by this method it first traps itself in this crystal, by 1.97 eV, which would lower the zero-phonon line by as much. In our tests in GaN, this method's emission peaks were 0.15 to 0.9 eV too low.", "The spin isn't settled, since with two unpaired electrons the charge of −1 lies only about 0.15 eV higher than with none. Much of the conduction-band bottom lies on La, whose 4f levels r²SCAN misplaces, so the defect's levels are less sure than usual.", "F₂ is taken as no richer than at 1000 K and 1 bar, and all else is at 0 K. With the Fermi level less than 5.81 eV above the valence-band top its energy is below zero, so it would form until it had pushed the Fermi level back.", "The charge 0 is stable by only 0.09 eV, which is within this method's error, so it may not be stable at all. Each charge's spin was chosen at a k-point that splits degenerate levels, and in PBEsol unless another came close there, so a higher one may be the true one. Only the nearest neighbours are listed, so longer bonds may be left out. Where Y has a partly filled d shell, its levels are less sure, since r²SCAN misplaces such a shell. HSE06 often makes so wide a gap too narrow, by a few tenths of an eV or, in the widest, by over 2 eV, so levels may lie further from one edge or both than is given, and one just inside the true gap may be missed. The edges' error also passes into the formation energies of charged states, and of those with a shallow or localised carrier."]}, "run_times": {"this_property": ["Our DFT code, r²SCAN single point (48 atoms, 12 k-points): 8 s on 16 vCPUs (AMD EPYC).", "Our DFT code, HSE06 single point with band energies (48 atoms, 8 k-points, bands at 1 k-point): 7.0 min on 32 vCPUs (Intel Xeon).", "Our DFT code, r²SCAN single point with band energies (48 atoms, 3×3×3 k-mesh, bands at 4 k-points): 21 s on 16 vCPUs (Intel Xeon).", "Our DFT code, r²SCAN DFPT Γ-point phonons, permittivity and Born charges with their ground state (48 atoms, 12 k-points, further k-points of its own for the field's response): 6.0 min on 16 vCPUs (Intel Xeon).", "pydefect, finite-size charge corrections, 16 runs: 2 to 3 s each on 4 vCPUs (AMD EPYC), summing to 38 s.", "Our DFT code, r²SCAN single point, 4 runs (48 atoms, 1 k-point): from 11 s (charged cell) to 53 s (spin-polarised) on 4 vCPUs (Intel Xeon), summing to 2.0 min.", "Its runs, timed or not, include those on the perfect crystal, and any on an element, but not those behind its hull of competing phases."]}}